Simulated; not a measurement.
{"formula": "Ba3FeO5", "space_group": "Fmmm", "property": "band gap", "method": {"name": "HSE06, without phonons or spin–orbit coupling", "program": "dft", "known_error": "In our tests on 44 magnetic insulators of 3d metals, HSE06 missed the measured gap, mostly an edge of absorption, by 0.7 eV on average, and was usually too wide."}, "notes": ["The least direct gap is taken within one spin.", "HSE06 can hold up moments and open a false gap in a compound that is really a metal, as many with one d electron or a mixed valence are.", "Coordinates of k are in the reciprocal axes of the conventional cell.", "The remaining notes are on the crystal's structure and ground state.", "Another structure of this formula, one from our own calculations in space group I422, lies 19 meV per atom below the crystal.", "r²SCAN+U can choose the wrong magnetic order, or give one to a crystal that really has none.", "With a U, an order of the d orbitals can distort a crystal far more than it really does."], "caution": "The crystal's structure or ground state is in some doubt; see the notes after the results.", "structure": {"cell": {"a": 10.134, "b": 10.386, "c": 11.83}, "sites": [["Ba", "8f", 0.25, 0.25, 0.25], ["Ba", "8g", 0.1745, 0, 0], ["Ba", "8h", 0, 0.3221, 0], ["Fe", "8i", 0, 0, 0.2507], ["O", "8e", 0.25, 0.25, 0], ["O", "16m", 0, 0.1368, 0.1526], ["O", "16n", 0.1351, 0, 0.3463]], "relaxed_in": "r²SCAN+U (U = 2.5 eV on Fe)", "starting_structure": "a calculated one from the Alexandria database"}, "values": {"band_gap_eV": 0.92, "gap_type": "between opposite spins", "valence_top_at": "zone-boundary point k = (0, 0, 1)", "conduction_bottom_at": "zone-boundary point k = (1, 0, 0)", "least_direct_gap_eV": 0.94, "least_direct_gap_at": "zone-boundary point k = (0, 0, 1)", "sizes_of_the_largest_moments_within_atomic_spheres_μB": {"Fe": 3.07, "O": 0.2}}, "ground_state": {"method": "r²SCAN+U", "program": "dft", "energy_above_hull_meV_per_atom": 26, "band_gap_eV": 0.0, "magnetic_order": "ferromagnetic", "kind_of_order_is_decided_in_this_method": false}, "notes_on_the_results": {"notes": ["The valence top is in the minority spin, and the conduction bottom in the other.", "The structure was relaxed as a metal's, since r²SCAN+U leaves it no gap.", "The remaining notes are on the crystal's structure and ground state.", "The crystal's relaxation began in space group I4/mcm with 18 atoms in the primitive cell, and didn't keep that symmetry.", "The magnetic order is undecided, since the lowest states are too close to rank with confidence.", "The crystal comes out as a metal with its U, which suits insulators: a U favours moments, and an order of charges or orbitals that would open a gap can be missed."]}, "run_times": {"this_property": ["HSE06 single point with band energies, 2 runs (18 atoms, 4×4×4 k-mesh, spin-polarised): 78 s (bands at 4 k-points) and 85 s (bands at 6 k-points) on 16 vCPUs (AMD EPYC).", "HSE06 single point with band energies (18 atoms, 4×4×4 k-mesh, bands at 6 k-points, spin-polarised): 58 s on 32 vCPUs (AMD EPYC).", "PBEsol+U single point, 2 runs (18 atoms, 2×2×2 k-mesh, spin-polarised): 10 to 12 s each on 4 vCPUs (AMD EPYC).", "PBEsol+U search for the lowest filling of the orbitals (18 atoms, 2×2×2 k-mesh, spin-polarised, light settings): 45 s on 4 vCPUs (AMD EPYC).", "Together these used 79 vCPU-minutes."]}}